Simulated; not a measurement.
{"formula": "Ni3Cu", "space_group": "Pmmn", "property": "Bader charges", "method": {"name": "r²SCAN, with Bader's analysis of the density", "program": "our DFT code", "known_error": "In our tests on over 100 crystals, our DFT code's and VASP's mean charges of an element differed by 0.01 e in the median, and by about 0.3 e at most, in perchlorates, where our DFT code's match a calculation with all the electrons."}, "notes": ["A Bader charge is not an oxidation state: in a salt it's usually smaller, and in an alloy it also counts how the atoms share the space.", "Our own script averages the atoms' charges, and gives any maximum of the density on a bond between two like atoms of a non-metal or metalloid to those atoms.", "Electrons between the atoms, as in an electride, count as an atom's unless the density has a maximum there.", "The remaining notes are on the crystal's structure and ground state.", "r²SCAN can give a metal moments that are too large, or that the real one lacks, and can choose the wrong order."], "caution": "The crystal's structure or ground state is in some doubt; see the notes after the results.", "structure": {"origin_choice": 2, "cell": {"a": 4.079, "b": 4.94, "c": 4.262}, "sites": [["Ni", "2a", 0.25, 0.25, 0.1682], ["Ni", "4e", 0.25, 0.0006, 0.6669], ["Cu", "2b", 0.25, 0.75, 0.1679]], "relaxed_in": "r²SCAN", "starting_structure": "a calculated one from the Alexandria database"}, "values": {"mean_charges_e": {"Ni": -0.01, "Cu": 0.02}, "mean_basin_volumes_Å3": {"Ni": 10.8, "Cu": 10.6}}, "ground_state": {"method": "r²SCAN", "program": "our DFT code", "energy_above_hull_meV_per_atom": 67, "magnetic_order": "ferromagnetic"}, "notes_on_the_results": {"notes": ["The remaining notes are on the crystal's structure and ground state.", "Another structure of this formula, one from Alexandria in space group R-3m, lies 41 meV per atom below the crystal."]}, "run_times": {"this_property": ["Our DFT code, r²SCAN single point with Bader charges (8 atoms, 1,008 k-points, spin-polarised): 36 s on 16 vCPUs (AMD EPYC)."]}}